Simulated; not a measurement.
{"material": "amorphous Sn₇₅Al₁₇Ga₈ oxide", "family": "amorphous oxide semiconductors", "design": {"base": "Sn", "second": "Al", "second_percent": 17, "third": "Ga", "third_percent": 8, "fourth": null, "fourth_percent": 0}, "nominal_atomic_percent": {"Al": 5.91, "Ga": 2.78, "O": 65.22, "Sn": 26.09}, "method": "One cell of this glass, which learned potentials quenched from the melt and DFT then relaxed. One cell's values scatter about the glass's. Springs kept the hot anions from pairing. So fast a quench leaves more disorder than a real glass has, and the composition may really crystallise or unmix. VASP then calculated the cells in r²SCAN+rVV10 at one k-point, without spin. A cell counts as relaxed if no force is over 0.15 eV/Å. A learned potential proposes how the ions follow a strain or a field, and directions in which it slides are pinned. That can leave one cell's modulus a fifth too high. The moduli are Voigt's averages, an upper bound. Neighbours are counted within 1.32 times the cation's usual distance to its three nearest anions, and their means are over the cations. The mean bond length averages each kind of bond's median. The formation energy is from the elements' crystals and molecules, whose runs had their own cutoff and k-meshes, with no correction. The electrons' responses are plain r²SCAN's. ε∞ is from our DFT code, by perturbation theory on a 3×3×3 mesh, with the cells as VASP had relaxed them. The ions' part of κ is VASP's, with Born charges from a finite field at one k-point. The spectrum is VASP's, of independent electrons on a 3×3×3 mesh, with the empty bands raised by HSE06's shift. Tauc's line is fitted where α is 30,000 to 200,000 per cm, and no gap is given where it ends well below the cells' lowest transitions. The index is at 633 nm, from our DFT code's ε∞, with that spectrum's dispersion.", "check_against_measurements": {"summary": "Against measurements on dense films and bulk glasses of oxides and oxynitrides, this method's mean error, and its root-mean-square error in a change, were: density 1% low and 5% (45 cases); Young's modulus 18% low and 21% (29 cases); index 1% high and 3% (34 cases); dielectric constant κ 3% low and 37% (76 cases); Tauc gap 13% low and 23% (31 cases, and 1 with no value). Over amorphous materials of all sorts, they were 1% high and 2% for 50 bond lengths, and 1% high and 13% for 53 coordination numbers. No formation energy or thermal conductivity was compared. Those cases had ε∞ from VASP's finite field at one k-point, so the index and κ with our DFT code's ε∞ haven't been compared with measurements.", "properties": {"density": {"bar": "met", "least_change_taken_as_resolved": "12%"}, "Young's modulus": {"bar": "missed, with an error in a change of 21% (23% among films), against a bar of 11% and 64% for predicting no change", "least_change_taken_as_resolved": "26%"}, "refractive index": {"bar": "missed, with an error in a change of 4.1% among films, against a bar of 3.5% and 19% for predicting no change", "least_change_taken_as_resolved": "7%"}, "dielectric constant κ": {"bar": "missed, with an error in a change of 37% (45% among films), against a bar of 15% and 90% for predicting no change", "least_change_taken_as_resolved": "57%"}, "mean bond length": {"bar": "missed, with an error in a change of 2.7% among films, against a bar of 2% and 22% for predicting no change", "least_change_taken_as_resolved": "4%"}, "mean coordination number": {"bar": "missed, with an error in a change of 13% (15% among films), against a bar of 10% and 69% for predicting no change", "least_change_taken_as_resolved": "17%"}}}, "atoms_in_the_cell": {"Al": 6, "Ga": 2, "O": 64, "Sn": 26}, "density_g_per_cm3": 6.349, "youngs_modulus_gpa": 152.01, "mean_coordination": 5.706, "mean_bond_length_angstrom": 2.035, "formation_energy_ev_per_atom": -1.978, "static_dielectric_constant": 13.421, "refractive_index": 2.12, "bulk_modulus_gpa": 138.007, "shear_modulus_gpa": 57.736, "electronic_dielectric_constant": 4.257, "hse06_gap_between_levels_at_gamma_ev": 2.064, "failures": [], "structure_from_the_learned_potential": {"cubic_cell_side_angstrom": 10.559, "positions_angstrom": {"Al": [[5.634, 10.146, 8.052], [4.546, 7.891, 9.23], [6.431, 4.163, 5.112], [0.479, 5.134, 3.94], [8.067, 4.806, 10.192], [5.036, 1.092, 5.463]], "Ga": [[0.469, 5.065, 0.816], [10.471, 9.517, 7.073]], "O": [[9.632, 3.979, 6.926], [10.089, 6.179, 5.033], [4.204, 1.911, 0.642], [6.113, 7.157, 9.901], [7.41, 5.385, 1.201], [4.559, 2.521, 6.821], [9.869, 9.367, 5.283], [5.008, 4.672, 3.864], [1.784, 4.617, 9.69], [9.774, 4.105, 10.285], [7.708, 4.046, 3.715], [5.727, 1.187, 9.023], [10.522, 2.063, 8.518], [8.752, 1.661, 5.132], [3.193, 2.119, 2.919], [7.472, 5.827, 5.281], [7.834, 10.554, 3.379], [2.57, 5.421, 5.639], [6.682, 3.88, 9.866], [8.05, 7.686, 7.057], [5.918, 2.371, 4.384], [9.08, 7.835, 3.207], [1.938, 3.266, 7.075], [1.772, 9.122, 10.251], [0.954, 0.605, 3.418], [0.805, 8.685, 2.38], [4.239, 4.22, 8.823], [6.696, 1.996, 1.725], [1.057, 7.953, 6.456], [3.274, 9.837, 1.734], [6.876, 8.667, 4.903], [7.157, 3.229, 6.807], [9.018, 0.01, 0.669], [6.455, 7.19, 2.692], [1.261, 1.443, 0.661], [10.032, 5.313, 2.435], [6.43, 0.392, 6.441], [3.188, 1.275, 5.248], [9.639, 2.385, 1.976], [4.884, 10.429, 3.993], [1.577, 10.27, 7.292], [8.809, 7.6, 0.367], [0.737, 3.498, 4.226], [10.031, 8.563, 8.634], [4.125, 10.343, 6.963], [2.351, 8.987, 4.527], [0.976, 6.786, 0.343], [7.151, 9.708, 9.074], [3.028, 7.537, 8.168], [1.643, 6.438, 3.5], [5.431, 5.17, 6.466], [1.792, 3.98, 1.539], [8.227, 1.794, 9.535], [4.411, 9.656, 9.513], [6.255, 9.633, 1.157], [4.361, 7.548, 5.358], [3.958, 7.183, 2.471], [5.477, 8.27, 7.675], [3.768, 7.032, 0.05], [8.299, 5.869, 8.776], [2.8, 1.708, 9.125], [9.0, 0.141, 7.227], [0.307, 5.967, 7.968], [4.552, 4.475, 1.208]], "Sn": [[4.978, 2.903, 2.502], [9.566, 8.901, 1.571], [8.068, 10.255, 5.421], [2.431, 7.964, 1.32], [2.866, 0.146, 3.571], [1.15, 7.524, 8.989], [2.965, 8.717, 6.471], [0.474, 8.01, 4.385], [7.962, 7.896, 9.157], [6.955, 0.563, 0.03], [1.103, 2.398, 2.658], [3.04, 0.247, 10.499], [6.199, 7.204, 6.156], [3.601, 6.133, 4.112], [9.106, 5.948, 6.807], [3.196, 3.491, 10.487], [0.526, 3.991, 8.333], [8.171, 5.976, 3.009], [5.884, 3.042, 8.359], [5.472, 6.313, 1.073], [3.606, 4.408, 6.91], [2.667, 1.356, 7.173], [9.952, 1.754, 10.546], [8.077, 2.093, 3.252], [8.822, 2.119, 7.193], [6.218, 9.242, 3.068]]}}, "structure_relaxed_by_dft": {"cubic_cell_side_angstrom": 10.489, "positions_angstrom": {"Al": [[5.594, 10.227, 7.978], [4.54, 7.934, 9.359], [6.479, 4.154, 5.067], [0.889, 5.168, 3.994], [8.15, 4.559, 9.846], [4.977, 1.043, 5.163]], "Ga": [[0.655, 5.039, 0.905], [10.356, 9.792, 7.193]], "O": [[9.651, 4.037, 6.83], [10.396, 6.321, 5.014], [4.059, 1.776, 0.778], [6.173, 7.239, 9.711], [7.677, 5.103, 1.01], [4.195, 2.36, 6.259], [9.659, 9.127, 5.529], [4.958, 4.482, 3.897], [1.925, 4.695, 9.599], [9.91, 4.093, 10.253], [7.694, 4.027, 3.651], [5.708, 1.318, 8.971], [10.397, 2.1, 8.613], [8.628, 1.64, 5.079], [3.186, 1.934, 3.357], [7.53, 5.759, 5.389], [8.233, 10.451, 3.282], [2.515, 5.345, 5.234], [6.34, 4.623, 9.594], [7.959, 7.706, 7.08], [5.997, 2.239, 4.202], [8.79, 7.728, 3.269], [1.875, 3.322, 7.031], [1.993, 8.96, 10.082], [0.898, 0.493, 3.657], [0.478, 8.668, 2.233], [4.167, 3.825, 8.512], [6.575, 1.886, 1.609], [1.367, 8.631, 7.094], [2.993, 9.727, 1.769], [6.761, 8.563, 4.825], [7.014, 3.165, 6.573], [8.634, 0.31, 0.423], [6.334, 6.652, 2.566], [1.073, 1.121, 0.82], [10.191, 5.333, 2.523], [6.131, 0.282, 6.296], [3.38, 0.097, 5.536], [9.579, 2.43, 2.005], [4.922, 10.377, 3.645], [0.756, 0.81, 6.638], [8.746, 7.68, 0.505], [0.776, 3.477, 4.209], [9.942, 8.643, 8.674], [3.691, 10.269, 7.858], [2.13, 8.519, 4.544], [0.996, 6.741, 0.256], [7.034, 9.693, 9.027], [3.216, 7.298, 8.222], [2.026, 6.16, 2.849], [5.356, 5.146, 6.405], [1.814, 3.643, 1.422], [8.022, 2.848, 9.035], [4.67, 9.679, 10.091], [6.745, 9.284, 1.476], [4.421, 7.431, 5.321], [4.04, 7.724, 2.741], [5.283, 8.43, 7.544], [3.933, 6.932, 0.294], [8.535, 5.875, 8.695], [2.55, 1.737, 9.177], [8.653, 0.244, 7.258], [0.503, 6.02, 7.722], [4.527, 4.305, 1.205]], "Sn": [[4.839, 2.725, 2.509], [8.933, 9.17, 1.748], [7.942, 10.171, 5.371], [2.326, 7.804, 1.386], [2.751, 10.315, 3.642], [1.226, 7.546, 8.842], [3.263, 8.651, 6.551], [0.185, 8.161, 4.16], [8.058, 7.927, 9.164], [6.457, 0.313, 0.165], [1.098, 2.238, 2.755], [2.867, 0.227, 10.486], [6.208, 7.131, 6.236], [3.775, 6.117, 3.875], [9.176, 6.03, 6.696], [3.207, 3.386, 10.316], [0.552, 4.058, 8.343], [8.262, 5.818, 2.784], [6.056, 3.162, 8.321], [5.742, 5.876, 0.655], [3.538, 4.297, 6.596], [2.549, 1.345, 7.154], [9.848, 1.87, 0.041], [7.992, 2.043, 3.179], [8.87, 2.213, 7.057], [5.782, 8.651, 3.068]]}}, "run_times": ["r²SCAN response to a field in our DFT code, 4 runs (98 to 103 atoms): 25 to 31 s each on one H100."]}